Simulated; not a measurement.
{"formula": "AgAuF5", "space_group": "P-1", "property": "surface energy and band edges", "of": {"face": "(0 1 1)", "termination": "F, with F at 0.62 Å and AgAuF at 1.35 Å beneath it as cut"}, "method": {"name": "r²SCAN on a slab, with HSE06 for the band edges that are marked so", "program": "dft", "known_error": "Magnets with a gap are untested, and on ten faces of other crystals ionisation energies were on average 0.8 eV too low in r²SCAN and 0.4 eV off in HSE06, and up to 1.7 and 1.1 too low."}, "notes": ["The slab was started in the crystal's magnetic order, and no other was tried at the face.", "The band edges are the crystal's own, and leave out the face's states in the gap.", "The moments are sizes, for each element's outermost atoms, however deep those lie. Each is within a sphere whose radius is about 0.4 of its atom's shortest bond, so a change in that bond at the face changes the value by that alone.", "The cut breaks 6.3 Ag–F (2.36 Å) bonds per nm², for the two new faces together.", "The slab's atoms weren't shaken in DFT, so any distortion that orders the orbitals at the face may have been missed. In our tests with a U on six faces whose ions have a choice of orbitals, shaking lowered two surface energies, by 12 and 23%.", "Spin–orbit coupling is left out, which can narrow the gap, and move a band edge by tenths of an eV if that has Au character.", "The slab is bare and stoichiometric. A learned potential (PET-OMat) chose its cut and starting positions, from which r²SCAN relaxed it, with its middle held. A reconstruction may have been missed.", "The remaining notes are on the crystal's structure and ground state.", "r²SCAN can choose the wrong magnetic order, or give one to a crystal that really has none."], "caution": "Some of these results are doubtful; see the notes after them.", "structure": {"cell": {"a": 4.031, "b": 4.741, "c": 5.992, "alpha": 92.99, "beta": 100.6, "gamma": 106.64}, "sites": [["Ag", "1a", 0, 0, 0], ["Au", "1g", 0, 0.5, 0.5], ["F", "1d", 0.5, 0, 0], ["F", "2i", 0.1264, 0.4066, 0.8082], ["F", "2i", 0.214, 0.2234, 0.3798]], "relaxed_in": "r²SCAN", "starting_structure": "a calculated one, made by putting other elements into a structure from the Materials Project or the Crystallography Open Database and relaxing it with the learned potential PET-OMat", "slab": {"atoms": 84, "thickness_A": 20.4, "surface_cell": {"a": 7.83, "b": 8.06, "gamma": 88.1}}}, "values": {"surface_energy_J_per_m2": 0.21, "ionisation_energy_eV": 8.18, "electron_affinity_eV": 7.48, "ionisation_energy_hse06_eV": 9.34, "electron_affinity_hse06_eV": 6.86, "gap_at_face_eV": 0.37, "empty_surface_states_below_conduction_bottom_eV": 0.33, "tensile_surface_stress_averaged_over_directions_N_per_m": 0.6, "outer_atoms_move_out_from_slab_middle_A": {"F": -0.05}, "moment_within_spheres_of_topmost_atoms_μB": {"Ag": 0.39}, "their_moment_within_spheres_in_the_crystal_μB": {"Ag": 0.36}}, "ground_state": {"method": "r²SCAN", "program": "dft", "energy_above_hull_meV_per_atom": 0, "magnetic_order": "antiferromagnetic"}, "notes_on_the_results": {"notes": ["The surface stress isn't converged with thickness: a thinner slab gives 0.4 N/m.", "The remaining notes are on the crystal's structure and ground state.", "Without a U, the gap in r²SCAN of a compound with moments on an open d shell can be several times too narrow."]}, "run_times": {"this_property": ["The learned potential PET-OMat, first guess at the structure, which DFT may not use (14 atoms): 8 s on 4 vCPUs (AMD EPYC).", "The learned potential PET-OMat, screening and relaxations of candidate slabs, 4 runs: from 91 s (at most 96 atoms, 1 face) to 13 min (at most 96 atoms, 16 faces) on 16 vCPUs (AMD EPYC), summing to 20 min.", "r²SCAN relaxation in a fixed cell, 6 runs (spin-polarised, cell with vacuum): from 68 s (70 atoms, 9 k-points, 4 steps) to 3.8 min (84 atoms, 9 k-points, 10 steps) on 16 vCPUs (AMD EPYC), summing to 12 min.", "r²SCAN single point, 12 runs (spin-polarised): from 10 s (14 atoms, 160 k-points) to 2.8 min (70 atoms, 20 k-points, cell with vacuum) on 16 vCPUs (AMD EPYC), summing to 11 min.", "r²SCAN single point with band energies, 4 runs (spin-polarised): from 11 s (14 atoms, 84 k-points, bands at 1 k-point) to 4.9 min (70 atoms, 20 k-points, bands at 29 k-points, cell with vacuum) on 16 vCPUs (AMD EPYC), summing to 12 min.", "r²SCAN single point with band energies (14 atoms, 36 k-points, bands at 1 k-point, spin-polarised): 14 s on 4 vCPUs (AMD EPYC).", "HSE06 single point with band energies (14 atoms, 36 k-points, bands at 6 k-points, spin-polarised): 37 s on 16 vCPUs (AMD EPYC).", "HSE06 single point, 3 runs (6 k-points, spin-polarised, cell with vacuum): from 2.9 min (42 atoms) to 5.0 min (56 atoms) on 16 vCPUs (AMD EPYC), summing to 11 min.", "Together these used 18 vCPU-hours.", "These runs were for 3 cuts of its faces together."]}}